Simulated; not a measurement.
{"formula": "Mn4Rh5Zn", "space_group": "P4/mmm", "property": "relaxed structure and formation energy", "method": {"name": "r²SCAN", "program": "dft", "known_error": "On magnetic metals in our tests, it missed measured formation enthalpies by 0.08 eV per atom and volumes by 2% on average. Its competing phases and elements may have used any of our builds. Put on one zero, their energies agreed within 0.13 meV per atom in nine of ten, but about one magnetic run in fifty ended in another state."}, "notes": ["A learned potential took the relaxation's first steps, and DFT finished it. No distortion of lower symmetry was looked for, except any that an order of spins or orbitals brings, so the crystal may be unstable against one.", "The hull is built from a list of measured and predicted phases of these elements, in the same method. Most of those were relaxed by a learned potential and then loosely by DFT, which in a few left the potential's cell as it was.", "In our tests the cohesive energies of 22 transition metals missed by 0.4 eV per atom on average, and a compound carries its elements' errors in proportion.", "The states at the Fermi level are averaged over about 0.1 eV.", "A label such as Mn1 counts that element's sites, in the structure's order.", "The formation energy is relative to antiferromagnetic δ-Mn (lower in r²SCAN than its usual form), fcc Rh and hcp Zn.", "Our list of phases has no other structure of this formula, so none was compared.", "r²SCAN can give a metal moments that are too large, or that the real one lacks, and can choose the wrong order.", "r²SCAN's large moments on Mn made several metals' volumes over 5% too large in our tests."], "values": {"formation_energy_eV_per_atom": -0.433, "energy_above_hull_meV_per_atom": 3, "cohesive_energy_eV_per_atom": 4.59, "band_gap_eV": 0.0, "states_at_fermi_level_per_eV_per_atom": 0.71, "unenhanced_sommerfeld_coefficient_mJ_per_K2_per_mol_of_atoms": 1.68, "density_g_per_cm3": 9.67, "volume_Å3_per_atom": 13.73, "magnetic_order": "antiferromagnetic", "kind_of_order_is_decided_in_this_method": true, "net_moment_μB_per_formula_unit": 0.0, "dimensions_of_bonding": 3, "is_polar": false, "nearest_neighbours_Å": {"Rh–Zn": 2.6, "Mn–Rh": 2.61}, "neighbours": {"Mn1": "8 Rh (4 at 2.61 and 4 at 2.62 Å) and 6 Mn (1 at 3.01, 1 at 3.02 and 4 at 3.03 Å)", "Mn2": "8 Rh (4 at 2.61 and 4 at 2.62 Å), 1 Zn at 2.96 Å and 5 Mn (1 at 3.01 and 4 at 3.03 Å)", "Rh1": "8 Mn at 2.62 Å and 6 Rh (2 at 3.01 and 4 at 3.03 Å)", "Rh2": "8 Mn (4 at 2.61 and 4 at 2.62 Å) and 6 Rh (1 at 3.00, 1 at 3.01 and 4 at 3.03 Å)", "Rh3": "4 Zn at 2.60 Å, 4 Mn at 2.61 Å and 6 Rh (1 at 2.95, 1 at 3.00 and 4 at 3.03 Å)", "Zn": "8 Rh at 2.60 Å, 2 Mn at 2.96 Å and 4 Zn at 3.03 Å"}, "lowest_mixture_of_other_formulas": [{"formula": "MnRh", "space_group": "Pm-3m", "share_of_atoms": 0.6, "formation_energy_eV_per_atom": -0.42, "structure_is_from": "the Materials Project"}, {"formula": "MnRh2Zn", "space_group": "Fm-3m", "share_of_atoms": 0.4, "formation_energy_eV_per_atom": -0.461, "structure_is_from": "the Materials Project"}], "energy_above_that_mixture_meV_per_atom": 3}, "structure": {"cell": {"a": 3.028, "c": 14.973}, "sites": [["Mn", "2g", 0, 0, 0.1009], ["Mn", "2g", 0, 0, 0.3022], ["Rh", "1c", 0.5, 0.5, 0], ["Rh", "2h", 0.5, 0.5, 0.2008], ["Rh", "2h", 0.5, 0.5, 0.4015], ["Zn", "1b", 0, 0, 0.5]], "relaxed_in": "r²SCAN", "before_relaxation": {"source": "a calculated one from the Alexandria database", "space_group": "P4/mmm", "cell": {"a": 3.034, "c": 15.111}, "sites": [["Mn", "2g", 0, 0, 0.1009], ["Mn", "2g", 0, 0, 0.3021], ["Rh", "1c", 0.5, 0.5, 0], ["Rh", "2h", 0.5, 0.5, 0.2008], ["Rh", "2h", 0.5, 0.5, 0.399], ["Zn", "1b", 0, 0, 0.5]]}}, "run_times": {"relaxation_and_ground_state": ["The learned potential PET-OMat, first guess at the structure, which DFT may not use (10 atoms): 7 s on 4 vCPUs (AMD EPYC).", "r²SCAN single point, 10 runs (10 atoms, spin-polarised): from 11 s (64 k-points) to 42 s (324 k-points, light settings) on 4 vCPUs, summing to 5.7 min.", "r²SCAN single point, 23 runs (spin-polarised): from 9 s (20 atoms, 162 k-points, light settings) to 37 s (20 atoms, 200 k-points, light settings) on 16 vCPUs, summing to 6.4 min.", "r²SCAN relaxation, 2 runs (spin-polarised, 5 steps): 16 s (10 atoms, 288 k-points) and 23 s (20 atoms, 144 k-points) on 16 vCPUs (AMD EPYC).", "r²SCAN single point with band energies (20 atoms, 324 k-points, bands at 120 k-points, spin-polarised): 39 s on 16 vCPUs (AMD EPYC).", "Together these used 2.4 vCPU-hours."]}}